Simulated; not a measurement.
{"formula": "KTmSnCl6", "space_group": "P312", "property": "orbital make-up of the electronic states", "method": {"name": "r²SCAN+rVV10, with Löwdin's projections of the states", "program": "our DFT code", "known_error": "In our tests on 61 crystals, our DFT code and VASP agreed within 0.05 eV on a centre and 1 point on a share nine times in ten, but another choice of orbitals often changes a share by 10 to 60% of itself, and typically moves a centre by 0.1 eV, or by 0.3 for an early metal's d and 0.7 for a metal's p."}, "notes": ["Our DFT code projects the states on free atoms' orbitals, made orthogonal by Löwdin's method, and our own script averages over energy, so counts and shares are approximate.", "A shell's centre is the mean energy of the middle 80% of its filled states, over all its element's atoms, and its marks are the means around their 10% and 90% points. Its count includes its share of the bonds, so a formally empty shell has one too.", "Energies are from the valence-band top, and states are counted down to −17 eV. A shell may have gaps between its marks, so its centre is a mean and needn't be a level. Weight in a distant band can pull a mark far out, and the centre too.", "The shares of the highest filled and the lowest empty state are means over any states that are degenerate with them. Those within 0.3 eV can differ, since a flatter band nearby can outweigh that state.", "The rest of the states lies in shells that aren't named, such as most elements' outer s, or in no orbital, as between the atoms. Most metals' empty p shells aren't projected on, so their neighbours' counts and shares take in part of that weight.", "The d shell of Tm is wide enough to take in part of the neighbours' states, so its weight in the filled states can be too high.", "These states are calculated without spin–orbit coupling, which would split Sn 5p.", "The remaining notes are on the crystal's structure and ground state.", "Tm is calculated as trivalent, with its 4f electrons held in the core, so their moment and levels are left out. Its PAW file is pslibrary's, regenerated with an added f projector that was set by agreement with VASP.", "Tm's empty 4f level may really lie below the conduction band, and narrow the gap.", "The gap in r²SCAN+rVV10 is usually too narrow, unless a real 4f level lies inside it.", "The ground state's values with spin–orbit coupling are our DFT code's without it, plus the changes that VASP finds in r²SCAN, since our DFT code can't add it with our PAW files that hold 4f electrons in the core."], "values": {"filled_shells": {"K 3p": {"electrons_per_atom": 6.0, "centre_eV": -12.24, "lower_mark_eV": -12.3, "upper_mark_eV": -12.2}, "Tm 5d": {"electrons_per_atom": 1.7, "centre_eV": null, "lower_mark_eV": null, "upper_mark_eV": -1.9}, "Sn 5s": {"electrons_per_atom": 2.0, "centre_eV": -4.18, "lower_mark_eV": -6.9, "upper_mark_eV": -0.1}, "Sn 5p": {"electrons_per_atom": 1.3, "centre_eV": null, "lower_mark_eV": null, "upper_mark_eV": -2.5}, "Cl 3p": {"electrons_per_atom": 5.5, "centre_eV": -2.45, "lower_mark_eV": -3.6, "upper_mark_eV": -1.5}}, "shares_within_0.3_eV_of_the_valence_band_top_percent": {"Cl 3p": 60, "Sn 5s": 34, "Tm 5d": 3, "the rest": 2}, "shares_within_0.3_eV_of_the_conduction_band_bottom_percent": {"Sn 5p": 71, "Cl 3p": 13, "Tm 5d": 4, "the rest": 12}, "shares_of_the_highest_filled_state_percent": {"Cl 3p": 61, "Sn 5s": 34, "Tm 5d": 4, "the rest": 1}, "shares_of_the_lowest_empty_state_percent": {"Sn 5p": 67, "Cl 3p": 14, "the rest": 19}}, "structure": {"cell": {"a": 7.118, "c": 6.337}, "sites": [["K", "1a", 0, 0, 0], ["Tm", "1d", "1/3", "2/3", 0.5], ["Sn", "1f", "2/3", "1/3", 0.5], ["Cl", "6l", 0.0248, 0.3771, 0.2655]], "relaxed_in": "r²SCAN+rVV10", "starting_structure": "a calculated one from the Alexandria database"}, "ground_state": {"method": "r²SCAN+rVV10", "program": "our DFT code", "energy_above_hull_meV_per_atom": 35, "magnetic_order_without_4f_moments": "none"}, "notes_on_the_results": {"notes": ["Part of Tm 5d lies far down, among the s bands, which pull its lower mark down to −14.6 eV, and can pull its centre too, which comes out at −4.78 eV, so neither is given as a value.", "Part of Sn 5p lies far down, among the s bands, which pull its lower mark down to −14.6 eV, and can pull its centre too, which comes out at −4.90 eV, so neither is given as a value.", "The highest energy at which K 3p holds most of the states is −12.17 eV, and the next band begins 5.95 eV above that."]}, "run_times": {"this_property": ["Our DFT code, r²SCAN+rVV10 single point with density of states (9 atoms, 4×4×4 k-mesh, 9×9×9 k-mesh for the density of states): 20 s on 16 vCPUs (Intel Xeon)."]}}